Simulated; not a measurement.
{"fragment": "SiCl3CH3", "formula": "SiCH3Cl3", "face": "C54-TiSi₂(131)", "about": "Part of a network of reactions for the thermal atomic layer deposition of TiSi2 on itself. The slab was cut from the crystal at rev-vdW-DF2's lattice (a = 4.805, b = 8.267, c = 8.541 Å), and is 7.5 Å thick, with its lowest 50% of atoms held and Si and Ti outermost. In rev-vdW-DF2 its surface energy is 10% above that of the lowest face that was tried, (111), at chemical potentials midway between those of the film's equilibria with its two neighbouring solids. In rev-vdW-DF2's tests of this slab with Cl, CO and an adatom, a finer k-mesh than the energies' moved an energy of adsorption by up to 0.01 eV (0.8%), a wider cell (where the site was the same) by 0.008 eV (0.5%), and more held layers by 0.01 eV (0.7%), where the percentages are of those energies' mean size. By rev-vdW-DF2's static energies this ending would take up more Si even at the film's Si-poor limit, so a lone fragment here binds to a face that would probably be partly covered. The film is taken to be this form of the crystal, though it may grow in another, or be amorphous.", "method": "Plane-wave PAW DFT. rev-vdW-DF2 made the structures and vibrations, from starts that learned potentials proposed, and r²SCAN+rVV10, optB88-vdW and RPBE are single points on those structures. optB88-vdW is close kin to rev-vdW-DF2, so their agreement shows little, and RPBE has no dispersion, so it binds large fragments too weakly. A star marks what is adsorbed. Each fragment is alone in its cell on a clean face, where a film that grows is crowded and rough. Energies are electronic, with no zero-point energy unless they say so. The slab is Ti24Si48, with its lowest 36 atoms held, in a cell of 1.11 nm² by 25 Å, with a dipole correction. Its k-mesh is 2×2 shifted for structures and 3×3 shifted for energies, which are extrapolated from a Gaussian smearing of 0.2 eV. Each energy had a search for lower electronic states. rev-vdW-DF2's also tested for a magnet, and the other methods have spin only where it found one. Free molecules and solids were relaxed in rev-vdW-DF2 too, in cells and meshes of their own, and each method has one cutoff for them and the slab. Atoms count as bonded within 1.22 times the sum of their covalent radii plus 0.1 Å, and hollows of different stacking aren't told apart. Wavenumbers are with the slab held still, so by the reduced mass the stretch of a bond to one of its atoms is too low, by up to about half where that atom is much the lighter.", "search": "The learned potential PET-MAD relaxed 112 starts, which were made by bringing the free molecule down onto the face, so a form that lies behind a barrier isn't among them. It then tried 96 changes to the lowest. Another learned potential relaxed 144 more starts. DFT relaxed 5 of the proposed structures.", "known_errors": ["Against 9 binding energies of H, O and small molecules on Ru, Rh and Ir, derived from measurements, the mean absolute error was 0.33 eV (29% of the mean size) in rev-vdW-DF2, 0.49 (43%) in r²SCAN+rVV10, 0.33 (29%) in optB88-vdW and 0.29 (25%) in RPBE. In rev-vdW-DF2, all of them were too strong. RPBE's error is mostly that of NH₃ and two alkanes, which it binds too weakly or not at all. In rev-vdW-DF2, 7 differences between them of over 0.2 eV (0.61 on average) were 25% off, and 100% had the right sign. So rev-vdW-DF2 missed our pass mark (0.2 eV and 25%, with differences under 50% off and 85% right in sign). Trends between faces are barely tested. No measured case had a halogen, a precursor or a large ligand, or was on Mo or a compound.", "A random 75 early fragments were searched again, about three times as hard and from another seed. In rev-vdW-DF2 that found a state over 0.1 eV lower (3% of a mean formation energy) in 6 of them, by at most 0.8 eV. The larger ones among them had had about 50 to 65 starts on PET-MAD, where later ones have 112."], "adsorption_energy_eV": {"reaction": "SiCl3CH3(g) → SiCl3CH3*", "rev-vdW-DF2": -0.95, "r²SCAN+rVV10": -1.0, "optB88-vdW": -1.04, "RPBE": 0.03, "range": "1.07 eV, 142% of their mean size (0.09 eV without RPBE)", "signs": "too near zero to tell"}, "formation_energy_eV": {"reaction": "CH4(g) + SiH4(g) + 3 HCl(g) → SiCl3CH3* + 4 H2(g)", "rev-vdW-DF2": -3.33, "r²SCAN+rVV10": -3.49, "optB88-vdW": -3.5, "RPBE": -1.93, "range": "1.57 eV, 51% of their mean size (0.17 eV without RPBE)", "signs": "agree"}, "desorption": {"about": "Whole, by detailed balance with an ideal gas, assuming that every collision sticks with no barrier, on 15 sites a nm². It may react sooner. The adsorbate's atoms vibrate harmonically on a rigid slab, with imaginary modes and those under 50 cm⁻¹ raised to that, which understates the entropy of what is loosely bound.", "°C": [200, 300, 400], "rev-vdW-DF2_zero_point_change_on_adsorbing_eV": 0.0, "free_energy_of_adsorption_at_10_Pa_eV": {"rev-vdW-DF2": [0.27, 0.51, 0.75], "r²SCAN+rVV10": [0.22, 0.47, 0.7], "optB88-vdW": [0.18, 0.43, 0.67]}, "log10_rate_constant_per_s": {"rev-vdW-DF2": [6.7, 8.3, 9.4], "r²SCAN+rVV10": [6.2, 7.9, 9.0], "optB88-vdW": [5.8, 7.5, 8.7], "range": [0.9, 0.8, 0.7]}, "unbound_at_this_structure_or_too_weakly_bound_for_a_rate_in": ["RPBE"]}, "in_rev-vdW-DF2": {"bonded": "Cl to 1 Ti (×2)", "bonds_to_the_slab_Å": {"Cl6–Ti(s)": [2.73], "Cl7–Ti(s)": [2.69]}, "own_bonds_Å": {"C1–H2": 1.1, "C1–H3": 1.1, "C1–H4": 1.1, "C1–Si5": 1.84, "Si5–Cl6": 2.1, "Si5–Cl7": 2.1, "Si5–Cl8": 2.05}, "bader_charge_e": -0.08, "bader_charges_e": {"C1": -0.79, "H2": 0.07, "H3": 0.05, "H4": 0.06, "Si5": 2.77, "Cl6": -0.76, "Cl7": -0.76, "Cl8": -0.72}, "work_function_eV": {"clean": 4.38, "with_it": 3.75}, "d_band_centre_of_the_bonded_atoms_when_clean_eV": 0.95, "largest_move_of_a_slab_atom_Å": 0.07, "wavenumbers_cm-1": "30 33 45 57 72 84 116 154 166 206 212 217 384 473 532 744 782 784 1237 1374 1379 2930 3013 3032", "poses_and_their_eV_above_it_on_the_structures_mesh": [["Cl to 1 Ti (×2)", 0.0], ["Cl to 1 Ti", 0.13]], "structure_Å": "C1 0.00 0.00 3.37; H2 -0.40 0.12 2.35; H3 -0.82 -0.27 4.06; H4 0.45 0.95 3.68; Si5 1.25 -1.34 3.43; Cl6 3.12 -0.86 2.61; Cl7 0.54 -3.13 2.58; Cl8 1.72 -1.87 5.36; Ti(s) 3.55 -0.23 -0.01; Ti(s) -0.05 -3.45 -0.02"}, "run_times": ["a search for a fragment's poses with the learned potential PET-MAD (80 atoms): 649 s on 16 vCPUs (AMD EPYC).", "relaxations with a learned potential, and not DFT (80 atoms): 27 s on one shared H100.", "rev-vdW-DF2 relaxation of a slab, 6 runs (72 to 80 atoms): 31 to 276 s each on 16 vCPUs (AMD EPYC, Intel Xeon).", "rev-vdW-DF2 single point on a slab, with a search for lower electronic states, 3 runs (72 to 80 atoms): 14 to 344 s each on 16 vCPUs (AMD EPYC).", "r²SCAN+rVV10 single point on a slab, with a search for lower electronic states, 2 runs (72 to 80 atoms): 104 to 153 s each on 16 vCPUs (AMD EPYC).", "optB88-vdW single point on a slab, with a search for lower electronic states, 2 runs (72 to 80 atoms): 30 to 31 s each on 16 vCPUs (AMD EPYC).", "RPBE single point on a slab, with a search for lower electronic states, 2 runs (72 to 80 atoms): 37 to 40 s each on 16 vCPUs (AMD EPYC, Intel Xeon).", "rev-vdW-DF2 force constants of an adsorbate by finite differences in the DFT code, 2 runs (80 atoms): 245 to 433 s each on 16 vCPUs (AMD EPYC, Intel Xeon)."]}